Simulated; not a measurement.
{"formula": "RbGd(SO4)2·H2O", "space_group": "P2_1/c", "property": "refractive index and optical absorption", "method": {"name": "r²SCAN by independent particles, moved to HSE06's gap, without excitons, local fields, phonons or spin–orbit coupling", "program": "dft", "known_error": "We have no test on magnets, and in our tests on 54 other crystals with direct gaps over 1.2 eV, it missed the refractive index measured below the gap by 3% on average."}, "notes": ["In a magnet one shift for all transitions is crude, and those within an ion's own shell, which colour many such crystals, are missing. r²SCAN misplaces the f levels of Gd, so the transitions from or to them are unreliable.", "The onsets share the error of HSE06's gap. In our tests on 19 crystals other than halides to which it gave over 6 eV, HSE06 missed the measured gap, mostly an edge of absorption, by 0.65 eV on average, and was usually too narrow.", "Coordinates of k are in the reciprocal axes of the conventional cell.", "The remaining notes are on the crystal's structure and ground state.", "The gap in r²SCAN is typically 20 to 30% too narrow, by our tests.", "r²SCAN can choose the wrong magnetic order, or give one to a crystal that really has none."], "caution": "The crystal's structure or ground state is in some doubt; see the notes after the results.", "values": {"refractive_index_at_long_wavelengths": 1.56, "electronic_permittivity": 2.44, "refractive_index_at_589_nm": 1.57, "refractive_index_at_589_nm_by_polarisation": {"along b": 1.56, "at 41° from a": 1.57, "at 11° from c": 1.58}, "birefringence_at_long_wavelengths": 0.019, "birefringence_at_589_nm": 0.019, "abbe_number": 96, "onset_of_direct_absorption_at_1_per_μm_eV": 7.41, "onset_above_band_gap_eV": 0.02, "onset_of_direct_absorption_at_10_per_μm_eV": 9.76, "direct_absorption_at_589_nm_per_μm": 0, "efficiency_of_an_ideal_solar_cell_0.5_μm_thick_by_direct_absorption_percent": 0.0}, "structure": {"cell": {"a": 10.299, "b": 8.336, "c": 10.473, "beta": 119.42}, "sites": [["Rb", "4e", 0.2073, 0.1591, 0.1797], ["Gd", "4e", 0.255, 0.64, 0.039], ["H", "4e", 0.4434, 0.5598, 0.638], ["H", "4e", 0.3278, 0.5178, 0.4792], ["S", "4e", 0.057, 0.6357, 0.184], ["S", "4e", 0.4944, 0.2058, 0.5977], ["O", "4e", 0.069, 0.7398, 0.5877], ["O", "4e", 0.0857, 0.707, 0.324], ["O", "4e", 0.0957, 0.0677, 0.3883], ["O", "4e", 0.1678, 0.5112, 0.2041], ["O", "4e", 0.342, 0.5834, 0.5619], ["O", "4e", 0.3784, 0.6202, 0.9016], ["O", "4e", 0.4048, 0.0901, 0.6302], ["O", "4e", 0.4027, 0.2119, 0.9593], ["O", "4e", 0.4447, 0.677, 0.2795]], "relaxed_in": "r²SCAN", "starting_structure": "a measured one from the Crystallography Open Database"}, "ground_state": {"method": "r²SCAN", "program": "dft", "energy_above_hull_meV_per_atom": 0, "magnetic_order": "ferromagnetic", "kind_of_order_is_decided_in_this_method": false}, "notes_on_the_results": {"notes": ["Every transition is moved up by 2.75 eV, which makes the least direct gap 7.40 eV, as in HSE06. That is also its band gap.", "The transition across r²SCAN's least direct gap, at a point near k = (0.11, 0, 0.11), is weak: its Kane energy 2|p|²/m is 0.08 eV, as a mean over polarisations. Several states lie at each end, and the Kane energy is summed over those at one end. The first transition at that point whose mean Kane energy is 1 eV or more lies 2.54 eV higher.", "The polarisations' onsets lie close together: their spread, from where one reaches 1 per μm to where all do, is 0.03 eV.", "Up to 14 eV, the mean ε₂, smoothed by 0.1 eV, has peaks of 0.27 at 7.8 eV and 3.4 at 13.2 eV.", "The remaining notes are on the crystal's structure and ground state.", "The magnetic order is undecided, since the lowest states are too close to rank with confidence."]}, "run_times": {"this_property": ["HSE06 single point with band energies (60 atoms, 8 k-points, bands at 6 k-points, spin-polarised): 1.7 min on 32 vCPUs (Intel Xeon).", "r²SCAN single point with independent-particle optics (60 atoms, 60 k-points, 30-point k-mesh for the optics, 423 bands, k·p interpolation between the k-points, spin-polarised): 5.5 min on 16 vCPUs (Intel Xeon).", "r²SCAN single point with independent-particle optics (60 atoms, 60 k-points, 1 k-point for the optics, 157 empty bands, spin-polarised): 6.0 min on 16 vCPUs (Intel Xeon).", "Together these used 4.0 vCPU-hours."]}}